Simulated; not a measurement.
{"formula": "YAg(SO4)2", "space_group": "P2_1/m", "property": "relaxed structure and formation energy", "method": {"name": "r²SCAN", "program": "dft", "known_error": "On oxides and halides in our tests, it missed measured formation enthalpies by 0.07 eV per atom and volumes by 1% on average. Its competing phases and elements may have used any of our builds. Put on one zero, their energies agreed within 0.13 meV per atom in nine of ten, but about one magnetic run in fifty ended in another state."}, "notes": ["A learned potential took the relaxation's first steps, and DFT finished it. No distortion of lower symmetry was looked for, except any that an order of spins or orbitals brings, so the crystal may be unstable against one.", "The hull is built from a list of measured and predicted phases of these elements, in the same method. Most of those were relaxed by a learned potential and then loosely by DFT, which in a few left the potential's cell as it was.", "In our tests the cohesive energies of 22 transition metals missed by 0.4 eV per atom on average, and a compound carries its elements' errors in proportion.", "A label such as S1 counts that element's sites, in the structure's order.", "Our list of phases has no other structure of this formula, so none was compared.", "r²SCAN puts Cu's and Ag's filled d levels too high, so such a compound's gap is typically 0.8 to 1.5 eV too narrow, and can close."], "values": {"formation_energy_eV_per_atom": -1.941, "energy_above_hull_meV_per_atom": 0, "cohesive_energy_eV_per_atom": 4.91, "band_gap_eV": 3.63, "gap_is_direct": false, "least_direct_gap_eV": 4.3, "density_g_per_cm3": 4.04, "volume_Å3_per_atom": 13.31, "magnetic_order": "none", "dimensions_of_bonding": 3, "is_polar": false, "nearest_neighbours_Å": {"S–O": 1.45, "Y–O": 2.26, "Ag–O": 2.29}, "neighbours": {"Ag": "5 O at 2.29 to 2.88 Å [2 more O at 3.01 Å]", "Y": "8 O (7 at 2.26 to 2.40 and 1 at 2.70 Å)", "S1 and S2": "4 O at 1.45 to 1.50 Å", "O1 and O6": "1 S at 1.47 to 1.48 Å and 1 Y at 2.29 to 2.34 Å", "O2": "1 S at 1.48 Å, 1 Y at 2.26 Å and 1 Ag at 2.88 Å", "O3": "1 S at 1.45 Å and 2 Ag at 2.50 and 2.61 Å", "O4": "1 S at 1.50 Å and 2 Y at 2.40 and 2.70 Å", "O5": "1 S at 1.50 Å, 1 Ag at 2.29 Å and 1 Y at 2.37 Å"}, "shortest_distances_of_other_pairs_Å": {"Y–S": 3.01}, "lowest_mixture_of_other_formulas": [{"formula": "Y2(SO4)3", "space_group": "Pbcn", "share_of_atoms": 0.708, "formation_energy_eV_per_atom": -2.321, "structure_is_from": "the Materials Project"}, {"formula": "Ag2SO4", "space_group": "Fddd", "share_of_atoms": 0.292, "formation_energy_eV_per_atom": -0.986, "structure_is_from": "the Materials Project"}], "energy_above_that_mixture_meV_per_atom": -9}, "structure": {"cell": {"a": 4.712, "b": 6.862, "c": 9.926, "beta": 95.3}, "sites": [["Ag", "2e", 0.1595, 0.25, 0.36], ["Y", "2e", 0.1576, 0.25, 0.8305], ["S", "2e", 0.631, 0.25, 0.0721], ["S", "2e", 0.6834, 0.25, 0.6061], ["O", "2e", 0.3157, 0.25, 0.0612], ["O", "2e", 0.3839, 0.25, 0.6395], ["O", "2e", 0.6911, 0.25, 0.4602], ["O", "2e", 0.7108, 0.25, 0.9291], ["O", "4f", 0.1623, 0.5803, 0.3263], ["O", "4f", 0.2547, 0.5759, 0.8562]], "relaxed_in": "r²SCAN", "before_relaxation": {"source": "a guess, made by putting other elements into another crystal's structure, and relaxing or resizing it with learned potentials", "space_group": "P2_1/m", "cell": {"a": 4.738, "b": 6.822, "c": 10.05, "beta": 95.31}, "sites": [["Ag", "2e", 0.1548, 0.25, 0.3651], ["Y", "2e", 0.1517, 0.25, 0.8309], ["S", "2e", 0.6316, 0.25, 0.0699], ["S", "2e", 0.6811, 0.25, 0.6084], ["O", "2e", 0.3183, 0.25, 0.0579], ["O", "2e", 0.3847, 0.25, 0.6431], ["O", "2e", 0.6864, 0.25, 0.4639], ["O", "2e", 0.7139, 0.25, 0.9294], ["O", "4f", 0.1633, 0.5794, 0.3255], ["O", "4f", 0.2553, 0.5752, 0.8583]]}}, "notes_on_the_results": {"notes": ["Through its 5 O, Ag shares an edge with 1 S, and corners with 2 Ag (Ag–O–Ag 134°), 3 Y and 3 S. Through its 8 O, Y shares edges with 2 S, and corners with 3 Ag, 2 Y and 4 S. Through its 4 O, S1 shares an edge with 1 Y, and corners with 3 Y. Through its 4 O, S2 shares edges with 1 Ag and 1 Y, and corners with 3 Ag and 1 Y.", "The formation energy is relative to fcc Ag, hcp Y (ferromagnetic in r²SCAN, unlike the real metal; the moments lower that metal by about 40 meV per Y atom), orthorhombic S₈ and O₂ molecules.", "The relaxed crystal is itself among the listed phases, one built by analogy with a form of NaErS₂O₈.", "No moments survive from a start with parallel spins.", "The band gap is indirect, from the zone-boundary point k = (0.5, 0.5, −0.5) to Γ. The least direct gap lies at Γ. Here k is in the reciprocal axes of the conventional cell."]}, "run_times": {"relaxation_and_ground_state": ["The learned potential PET-MAD, first guess at the structure, which DFT may not use (24 atoms): 14 s on 4 vCPUs (Intel Xeon).", "r²SCAN single point (24 atoms, 30 k-points, spin-polarised): 19 s on 4 vCPUs (AMD EPYC).", "r²SCAN single point (24 atoms, 120 k-points): 20 s on 16 vCPUs (Intel Xeon).", "r²SCAN relaxation (24 atoms, 30 k-points, 8 steps): 14 s on 16 vCPUs (AMD EPYC).", "r²SCAN single point with band energies, 2 runs (24 atoms, 30 k-points): 8 s (bands at 20 k-points) and 15 s (bands at 89 k-points) on 16 vCPUs (AMD EPYC).", "r²SCAN single point with band energies (24 atoms, 30 k-points, bands at 10 k-points): 11 s on 4 vCPUs (AMD EPYC).", "Together these used 18 vCPU-minutes."]}}